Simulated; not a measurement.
{"material": "Dy on AlGaN₂(10-10)", "family": "contacts to nitride semiconductors", "design": {"semiconductor": "AlGaN2", "face": "(10-10)", "contact": "Dy"}, "name": "Dy on AlGaN₂(10-10)", "semiconductor": "AlGaN2", "semiconductor_face": "(10-10)", "contact": "Dy", "contact_structure": "hcp", "contact_space_group": "P6_3/mmc", "spin": "none, so any magnetic order is left out", "terminating_element": null, "segregated_element": null, "method": "Periodic cells of alternating semiconductor and contact, each with two interfaces and its own orientation of the contact, which takes the strain. The learned potential PET-MAD chose each cell's endings and arrangement. Our DFT code then relaxed all but the semiconductor's middle in r²SCAN (PAW, 480 eV). A barrier joins r²SCAN's Fermi level to the bulk's HSE06 band edges through the electrostatic potential in that middle, with spin–orbit coupling in the valence edge. It is the named face's, and the interface energy is the mean of that face's and the opposite one's. The interface energy is against the bulk semiconductor and the strained contact, whose strain energy is the learned potential's, at the chemical potentials given, which are in the middle of any range that is left free, and against the pure element for any added atoms. That with no reservoir has each cell at the potentials that favour it least, of those that the two crystals allow with the difference between the two mixed elements held as given. A relaxation has settled once its forces are under 0.12 eV/Å and the next step promises under 0.03 eV, or once they are under 0.35 eV/Å and two steps have gained under 0.03 eV.", "check_against_measurements": {"summary": "This method failed its comparison with measurements on such contacts. Against published electron barriers of 13 contacts on GaN and AlN, it was 1.16 eV off (root mean square), though studies of n-type and p-type layers differ by more than that among themselves. Within one study, the difference between two contacts was 1.00 eV off, which is worse than the 0.42 eV of predicting none. AlGaN₂, BN, most compounds and interface energies are unchecked. That comparison came before the search was made to favour stoichiometric faces, and a rerun of most of its cases was still worse than predicting none. The calculated gaps of GaN and AlN are 3.15 and 5.61 eV, against a measured 3.43 (Liu et al., MRS Proceedings) and 6.02 (Physical Review B 82, 075208, 2010). So these values are this method's, and aren't known to be a real contact's.", "properties": {}}, "known_limit": "Where our DFT code holds a lanthanide's 4f shell in the core, it uses pslibrary's PAW files with an added f projector. That projector was set by agreement with VASP, so a repeat in VASP isn't wholly independent.", "notes": ["this face is nonpolar, but the ordered crystal's two sides differ, so the barrier is one side's, and is rough, as the potential's slope in the semiconductor's middle is followed in a straight line to the face", "the 4f electrons of Dy are held in the core, as for a trivalent atom", "every interface is clean and at 0 K; the search lets the outer 3 to 4 Å of each crystal mix, which for a reactive metal can take up most or all of the contact, as that may be only 11 Å thick", "the search is short and can miss the lowest arrangement, and the barriers have no image lowering or band bending", "the k-mesh is shifted to leave out the zone's centre, so states at a band's very edge aren't sampled; a negative barrier means that the Fermi level lies in the band, and its size is rough", "VASP supplied the band edges' small steps from the k-mesh to the true extrema, and the spin–orbit shift", "the learned potential was given Y in place of Dy", "the two mixed elements' chemical potentials differ as the energies of formation of AlN and GaN do, or as nearly as the contact allows", "in choosing the cells, any more or less N than a stoichiometric face has was priced at whichever end of the semiconductor's range of chemical potentials favours it least", "AlGaN₂ is an ordered crystal, which stands for the alloy with equal parts"], "caution": "Some of these results are doubtful; see the notes after them.", "electron_barrier_eV": 1.81, "hole_barrier_eV": 2.38, "hse06_band_gap_eV": 4.18, "interface_energy_J_per_m2": -2.24, "interface_energy_with_no_reservoir_J_per_m2": -1.92, "values_are": "means over the cells", "cells_without_a_result": 0, "barrier_standard_error_eV": 0.27, "barrier_standard_error_is": "from the 0.27 eV by which such a contact's cells usually scatter", "chemical_potentials_against_the_elements_eV": {"Al": -2.6, "Ga": -0.65, "N": -0.65, "Dy": 0.0}, "cells": [{"contact_face": "(0001)", "contact_strains_percent": [0.0, -6.4], "area_angstrom2": 32.1, "formula": "Al18Dy14Ga20N40", "electron_barrier_eV": 1.81, "hole_barrier_eV": 2.38, "interface_energy_J_per_m2": -2.24, "rough_electron_barrier_at_the_opposite_face_eV": 2.25, "k_mesh": [6, 6, 1], "largest_force_eV_per_angstrom": 0.068, "relaxation_settled": true, "thickest_mixed_layer_angstrom": 2.3, "contact_atoms": 14, "contact_atoms_over_3.6_angstrom_from_the_semiconductors": 3, "structure_from_the_learned_potential": {"lattice_angstrom": [[3.145, 5.098, 0.0], [-3.145, 5.098, 0.0], [-1.033, 2.717, 40.123]], "species": ["Dy", "Dy", "Dy", "N", "N", "Dy", "Dy", "Ga", "Ga", "N", "N", "N", "N", "Al", "Al", "Ga", "Ga", "N", "N", "N", "N", "Al", "Al", "N", "N", "Ga", "Ga", "Al", "N", "Al", "N", "Ga", "N", "Ga", "N", "Al", "N", "Al", "N", "Ga", "N", "Ga", "N", "Al", "N", "Al", "N", "Ga", "N", "Ga", "N", "Al", "N", "Al", "N", "Ga", "N", "Ga", "N", "Al", "N", "Al", "N", "Ga", "N", "Ga", "N", "Al", "Al", "N", "N", "Ga", "N", "N", "Ga", "Al", "N", "Al", "N", "N", "Ga", "N", "Dy", "Dy", "Dy", "Ga", "Dy", "Dy", "Dy", "Dy", "Dy", "Dy"], "cartesian_positions_angstrom": [[1.637, 4.567, -17.706], [-1.507, 5.898, -17.77], [-1.259, 2.703, -16.123], [-0.176, 4.688, -16.344], [-0.197, 0.696, -16.34], [-1.623, 5.714, -14.524], [1.53, 4.709, -14.361], [0.23, 7.662, -13.258], [-0.222, 2.538, -13.181], [0.048, 5.73, -13.099], [-0.077, 0.601, -13.074], [0.014, 8.308, -11.416], [-0.011, 3.227, -11.382], [0.001, 5.132, -11.333], [-0.003, 10.21, -11.322], [-1.57, 7.637, -10.484], [1.569, 7.638, -10.428], [-1.574, 5.681, -10.426], [1.57, 5.678, -10.405], [1.575, 3.201, -8.657], [-1.576, 3.215, -8.63], [-1.572, 5.111, -8.611], [1.572, 5.098, -8.604], [0.0, 0.581, -7.71], [-0.001, 5.677, -7.709], [0.003, 2.544, -7.724], [-0.004, 7.641, -7.72], [0.0, 5.105, -5.894], [0.001, 3.21, -5.91], [0.001, 0.009, -5.895], [-0.001, 8.308, -5.908], [-1.573, 2.55, -4.994], [1.573, 5.681, -4.994], [1.573, 2.55, -4.994], [-1.573, 5.681, -4.994], [1.573, 5.109, -3.178], [1.573, 3.217, -3.178], [-1.573, 5.109, -3.178], [-1.573, 3.217, -3.178], [0.0, 2.55, -2.27], [0.0, 0.584, -2.27], [0.0, 7.647, -2.27], [0.0, 5.681, -2.27], [0.0, 0.012, -0.454], [0.0, 8.314, -0.454], [0.0, 5.109, -0.454], [0.0, 3.217, -0.454], [1.573, 2.55, 0.454], [-1.573, 5.681, 0.454], [-1.573, 2.55, 0.454], [1.573, 5.681, 0.454], [-1.573, 5.109, 2.27], [-1.573, 3.217, 2.27], [1.573, 5.109, 2.27], [1.573, 3.217, 2.27], [0.0, 7.647, 3.178], [0.0, 5.681, 3.178], [0.0, 2.55, 3.178], [0.0, 0.584, 3.178], [0.0, 5.109, 4.994], [0.0, 3.217, 4.994], [0.0, 0.012, 4.994], [0.0, 8.314, 4.994], [-1.571, 2.548, 5.884], [1.573, 5.68, 5.914], [1.571, 2.558, 5.899], [-1.573, 5.69, 5.907], [-1.574, 5.106, 7.7], [1.574, 5.107, 7.718], [-1.568, 3.212, 7.7], [1.567, 3.215, 7.74], [0.012, 7.648, 8.604], [-0.008, 5.686, 8.632], [0.005, 0.593, 8.641], [-0.014, 2.555, 8.635], [-0.048, 5.104, 10.41], [0.101, 8.315, 10.401], [-3.077, 5.094, 10.417], [-0.1, 3.223, 10.468], [1.571, 5.518, 11.413], [1.538, 7.621, 11.454], [-1.585, 5.621, 11.51], [1.624, 2.789, 11.757], [-0.458, 5.024, 13.435], [2.721, 5.686, 13.465], [0.875, 7.911, 14.049], [1.259, 2.828, 15.693], [-2.15, 4.613, 16.647], [1.274, 6.21, 16.646], [-0.503, 7.161, 19.071], [2.79, 5.386, 20.046], [-0.271, 3.632, 18.986]]}, "structure_relaxed_in_r2scan": {"lattice_angstrom": [[3.145, 5.098, 0.0], [-3.145, 5.098, 0.0], [-0.858, 2.769, 39.91]], "species": ["Dy", "Dy", "Dy", "N", "N", "Dy", "Dy", "Ga", "Ga", "N", "N", "N", "N", "Al", "Al", "Ga", "Ga", "N", "N", "N", "N", "Al", "Al", "N", "N", "Ga", "Ga", "Al", "N", "Al", "N", "Ga", "N", "Ga", "N", "Al", "N", "Al", "N", "Ga", "N", "Ga", "N", "Al", "N", "Al", "N", "Ga", "N", "Ga", "N", "Al", "N", "Al", "N", "Ga", "N", "Ga", "N", "Al", "N", "Al", "N", "Ga", "N", "Ga", "N", "Al", "Al", "N", "N", "Ga", "N", "N", "Ga", "Al", "N", "Al", "N", "N", "Ga", "N", "Dy", "Dy", "Dy", "Ga", "Dy", "Dy", "Dy", "Dy", "Dy", "Dy"], "cartesian_positions_angstrom": [[1.598, 4.625, -17.678], [-1.544, 5.911, -17.725], [-1.241, 2.729, -16.114], [-0.17, 4.712, -16.312], [-0.19, 0.726, -16.325], [-1.617, 5.794, -14.534], [1.536, 4.728, -14.39], [0.257, 7.679, -13.247], [-0.186, 2.553, -13.184], [0.062, 5.737, -13.104], [-0.048, 0.594, -13.072], [0.02, 8.31, -11.392], [-0.011, 3.232, -11.369], [-0.0, 5.136, -11.342], [0.003, 10.208, -11.326], [-1.567, 7.641, -10.491], [1.575, 7.638, -10.434], [-1.571, 5.69, -10.419], [1.574, 5.682, -10.404], [1.576, 3.206, -8.65], [-1.573, 3.217, -8.624], [-1.57, 5.113, -8.618], [1.573, 5.101, -8.613], [0.001, 0.583, -7.707], [0.002, 5.68, -7.705], [0.005, 2.545, -7.727], [-0.002, 7.642, -7.725], [-0.0, 5.106, -5.9], [0.001, 3.21, -5.904], [0.0, 0.009, -5.9], [-0.001, 8.308, -5.903], [-1.573, 2.55, -4.994], [1.573, 5.681, -4.994], [1.573, 2.55, -4.994], [-1.573, 5.681, -4.994], [1.573, 5.109, -3.178], [1.573, 3.217, -3.178], [-1.573, 5.109, -3.178], [-1.573, 3.217, -3.178], [0.0, 2.55, -2.27], [0.0, 0.584, -2.27], [0.0, 7.647, -2.27], [0.0, 5.681, -2.27], [0.0, 0.012, -0.454], [0.0, 8.314, -0.454], [0.0, 5.109, -0.454], [0.0, 3.217, -0.454], [1.573, 2.55, 0.454], [-1.573, 5.681, 0.454], [-1.573, 2.55, 0.454], [1.573, 5.681, 0.454], [-1.573, 5.109, 2.27], [-1.573, 3.217, 2.27], [1.573, 5.109, 2.27], [1.573, 3.217, 2.27], [0.0, 7.647, 3.178], [0.0, 5.681, 3.178], [0.0, 2.55, 3.178], [0.0, 0.584, 3.178], [0.0, 5.109, 4.994], [0.0, 3.217, 4.994], [0.0, 0.012, 4.994], [0.0, 8.314, 4.994], [-1.57, 2.546, 5.894], [1.574, 5.681, 5.907], [1.571, 2.556, 5.909], [-1.573, 5.69, 5.9], [-1.571, 5.103, 7.707], [1.577, 5.107, 7.728], [-1.565, 3.21, 7.698], [1.57, 3.214, 7.735], [0.013, 7.644, 8.616], [-0.005, 5.685, 8.622], [0.011, 0.592, 8.63], [-0.009, 2.556, 8.652], [-0.036, 5.118, 10.426], [0.094, 8.307, 10.396], [-3.071, 5.092, 10.426], [-0.083, 3.234, 10.455], [1.588, 5.536, 11.378], [1.543, 7.64, 11.47], [-1.571, 5.634, 11.489], [1.612, 2.786, 11.781], [-0.558, 4.997, 13.501], [2.615, 5.689, 13.465], [0.77, 7.898, 14.056], [1.208, 2.85, 15.687], [-2.243, 4.617, 16.576], [1.212, 6.276, 16.578], [-0.568, 7.245, 18.951], [2.803, 5.474, 19.905], [-0.334, 3.755, 18.896]]}}], "notes_on_the_results": {"notes": ["in its cell the two crystals have mixed, so the interface isn't abrupt: the barrier there is that of the mixed layer found, and not of the contact's own crystal and face, and the interface energy includes the heat of that reaction, as far as this thin cell and short search let it go", "the search could add or remove atoms at the chemical potentials given, as if from a reservoir, and the interface energy includes what that gained; had the two crystals been their only source, with pure elements left over or the alloy's proportions shifted, the same cells would give −1.92 J/m², or less if those elements reacted in turn", "in cell 1 the thin contact has sheared, changed its structure or lost its order, as most atoms in its middle have left its crystal's sites, and the interface energy includes what that gained"]}, "run_times": ["structure search with the learned potential PET-MAD (92 atoms): 530 s on 16 vCPUs (AMD EPYC).", "r²SCAN relaxation in our DFT code (92 atoms): 140 s on 16 vCPUs (AMD EPYC).", "r²SCAN single point in our DFT code (92 atoms): 283 s on 16 vCPUs (AMD EPYC)."]}